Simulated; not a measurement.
{"formula": "CrRhIr6", "space_group": "P4/mmm", "property": "magnetocrystalline anisotropy and orbital moments", "method": {"name": "r²SCAN with spin–orbit coupling, in the projected form, by second variation, summed by tetrahedra", "program": "dft", "known_error": "On 20 ferromagnetic metals in our tests, given their measured structures and orders, it had the measured easy direction for 16 and the anisotropy constant within a factor of two for 10, but another order can reverse its sign. r²SCAN has no unique form for spins that can tilt. On 60 random magnets with small cells, in the DFT code but with smearing, older PAW data and coarser k-meshes, the spin–orbit part in its multicollinear form, which we trust less, differed from the projected form's by a median of 21%, and had the other sign for 6. In the projected form, second variation came within 10% of self-consistent runs for 56 of the 58 of those that had both."}, "notes": ["In the calculated order, spins are parallel out to 5.40 Å, and opposed in 1/3 of the Cr–Cr pairs at 7.64 Å and in half at 8.54 Å. The real crystal's pattern can be another.", "With so heavy an element, second variation can be a third off a self-consistent result.", "The anisotropy is for 0 K, and includes the dipolar energy. We haven't tested the orbital moments against measurements.", "An element's sites are numbered as they come in the structure.", "The remaining notes are on the crystal's structure and ground state.", "r²SCAN puts the magnetic metals Cr, Fe and Co too low in energy beside many of their compounds, so one that has been made can seem unstable, most of all where that element is among its competing phases.", "r²SCAN can give a metal moments that are too large, or that the real one lacks, and can choose the wrong order."], "structure": {"cell": {"a": 3.819, "c": 7.647}, "sites": [["Cr", "1a", 0, 0, 0], ["Rh", "1b", 0, 0, 0.5], ["Ir", "1c", 0.5, 0.5, 0], ["Ir", "1d", 0.5, 0.5, 0.5], ["Ir", "4i", 0, 0.5, 0.2473]], "relaxed_in": "r²SCAN", "starting_structure": "a calculated one from the Alexandria database"}, "values": {"anisotropy_constant_MJ_per_m3": 0.96, "anisotropy_energy_meV_per_magnetic_atom": 0.67, "easy_axis": "c", "direction_is_clear_of_the_k_point_error": true, "orbital_moments_μB": {"spins along c": {"Cr": 0.056, "Ir1": 0.079, "Ir3": 0.049}, "spins along a": {"Cr": 0.072, "Ir1": 0.062, "Ir3": 0.059}}}, "ground_state": {"method": "r²SCAN", "program": "dft", "energy_above_hull_meV_per_atom": 18, "magnetic_order": "antiferromagnetic"}, "notes_on_the_results": {"notes": ["Spin–orbit coupling is added to the collinear state by second variation. In r²SCAN the spin moments within atomic spheres are Cr ±2.33, Ir1 ±0.24, Ir3 ±0.23 μB.", "The easy axis is c. Spins at right angles to it, along a, cost 0.67 meV per magnetic atom more, so K = 0.96 MJ/m³, to within about 0.20 from the k-points and how they are summed.", "In meV per magnetic atom, the energy along a less that along c is made of +0.51 from spin–orbit coupling in second variation with smearing, +0.18 from removing the smearing and −0.02 from the dipolar fields between the atoms (without a sample's shape). Half the change in each element's spin–orbit energy is Cr −0.03, Rh +0.80, Ir +0.32. That splits what two elements cause together equally between them, and would add up to the first part if second order were exact. Here the shares add up to +1.09, which is far from it, so they are at best a rough guide to which element causes the anisotropy.", "Orbital moments are means over a site's atoms, projected on orthogonalised (Löwdin) atomic orbitals, in second variation, and positive where parallel to the atom's spin.", "The dipolar part is summed over the spin density of the run without spin–orbit coupling. It leaves out each atom's field on itself, taking an atom to be all the points that lie nearest to it.", "In its projected form, r²SCAN sees the spin density only along the direction that is being tested, so a tilt of the spins away from that direction has no exchange field.", "By the DFT code's own check, second variation's spin–orbit part may be off even in sign, through terms of higher order in the coupling or too coarse a k-mesh.", "The finest k-mesh has 5,400 points. The directions' energies are summed on it by tetrahedra, which have no smearing but converge more slowly with the k-mesh. The density, the spin and orbital moments and the elements' shares have a Gaussian smearing of 0.1 eV. The PAW data and the cutoff, of 627 eV, are the defaults of the DFT code."]}, "run_times": {"this_property": ["r²SCAN single point (16 atoms, 200 k-points, spin-polarised): 2.3 min on 8 vCPUs (Intel Xeon).", "NumPy and SciPy, dipolar sum over the spin density: 19 s on 8 vCPUs (Intel Xeon).", "r²SCAN single point with force-theorem magnetic anisotropy, continued from the converged state, 2 runs (16 atoms, 200 k-points, spin-polarised): 25 min (1,600-point k-mesh for the non-self-consistent bands) and 26 min (5,400-point k-mesh for the non-self-consistent bands) on 8 vCPUs (Intel Xeon).", "Together these used 7.1 vCPU-hours."]}}